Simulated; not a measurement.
{"formula": "EuCuSF", "space_group": "P4/nmm", "property": "lattice thermal conductivity", "of": {"temperature_K": 600}, "method": {"name": "the phonons' Boltzmann equation with three-phonon, four-phonon and isotope scattering but none by spins, and wave-like tunnelling between branches, on forces from r²SCAN", "program": "The DFT code, phono3py 4.13 and FourPhonon 1.3, with our own scripts for the force constants", "known_error": "In our tests near 300 K, some in PBEsol, crystals that were too anharmonic for this method or had imaginary modes came out at 0.3 to 4 times the measured value."}, "notes": ["The crystal is taken as perfectly ordered, and any mixing of its elements on one kind of site, as in a solid solution, would usually lower the conductivity, and greatly if their masses differ widely.", "The forces are those of the ferromagnetic state that was calculated, at 0 K. Heat that the spins carry is left out, and so is their scattering of phonons. That scattering would lower the lattice's part, above all where the spins are disordered. In our test at 300 K, MnF₂, MnO and MnTe, and NiO and Fe₂O₃ with a U, came out at 0.7 to 1.4 times their measured conductivities, but Cr₂O₃ at 3.4 times.", "Wavevectors q are in the reciprocal axes of the conventional cell.", "The remaining notes are on the crystal's structure and ground state.", "r²SCAN can make the volume of a compound of divalent Eu 5% too small.", "r²SCAN puts europium's filled 4f states too high, so the real gap may be much wider than r²SCAN's.", "r²SCAN can choose the wrong magnetic order, or give one to a crystal that really has none."], "caution": "Some of these results are doubtful; see the notes after them.", "values": {"conductivity_W_per_m_K": null}, "structure": {"origin_choice": 2, "cell": {"a": 3.897, "c": 8.602}, "sites": [["Eu", "2c", 0.25, 0.25, 0.3249], ["Cu", "2a", 0.75, 0.25, 0], ["S", "2c", 0.25, 0.25, 0.8359], ["F", "2b", 0.75, 0.25, 0.5]], "relaxed_in": "r²SCAN", "starting_structure": "a calculated one from the Materials Project"}, "ground_state": {"method": "r²SCAN", "program": "dft", "energy_above_hull_meV_per_atom": 61, "magnetic_order": "ferromagnetic", "kind_of_order_is_decided_in_this_method": false}, "notes_on_the_results": {"notes": ["The conductivity isn't settled, since in displacements as large as thermal motion's at 600 K the cubic forces are 35.4% of the harmonic ones, and we trust force constants of the lattice at rest only up to 30%. The fitted force constants give no imaginary phonon.", "Its phonons' widths are on average 27.5% of their frequencies, counting none as over 100%, where we trust this perturbation theory only up to 8%. Without four-phonon scattering, whose calculated rates are unsure once they are so high, the mean width would be 8.7%. The solution itself came to 0.83 W/(m K), as a mean over directions. That and the figures below may be far off, and count as no values. In our tests, crystals that were too anharmonic mostly came out at 0.4 to 0.9 times their measured conductivities, but CuI at 4 times. The force constants were fitted to the forces in 90 randomly displaced supercells, with Born charges found by perturbation theory with PBEsol+U, on the crystal as relaxed in that, with a U of 8.8 eV on Eu.", "By direction, the solution came to 0.93 W/(m K) in the plane of a and b, and 0.62 along c.", "The heat capacity is 2.49 MJ/(m³ K). In displacements as large as classical thermal motion's, the cubic forces are 35% of the harmonic ones. The strongest bonds set that figure, which says little of a loosely held atom. Over all the modes, most of which carry little heat, the phonons' widths are on average 27.5% of their frequencies, and would be 8.7% without four-phonon scattering. Four-phonon collisions make 37% of the scattering of those that carry the heat.", "Half of the heat is carried by phonons below 46 cm⁻¹, and nine tenths below 283, in a spectrum that reaches 382. Half is carried by free paths of over 3.4 nm, in modes that hold 1.2% of the heat capacity. Half is carried by phonons that are faster than 2.1 km/s, and half by those that live longer than 1.8 ps. These medians follow whichever modes still carry the heat, so more scattering can raise them.", "By frequency, in steps of 50 cm⁻¹ from zero, the shares of the heat are 53, 13, 7, 1, 7, 11 and 7%. By branch, counted from the lowest at each wavevector, the first 6 carry 19, 18, 24, 1, 1 and 0%, and the other 18 together 37%.", "These are the 8 modes with the largest shares of the heat on this mesh of 1,183 wavevectors, each with its number of equivalent wavevectors, its frequency, speed and lifetime, and their joint share: branch 3 at q = (1/13, 0, 0), ×4, 29 cm⁻¹, 4.3 km/s, 9.4 ps, 6.4%; branch 3 at q = (0, 0, 1/7), ×2, 22 cm⁻¹, 4.0 km/s, 19 ps, 4.2%; branch 3 at q = (1/13, 0, 1/7), ×8, 38 cm⁻¹, 4.2 km/s, 4.0 ps, 4.0%; branch 1 at q = (1/13, 0, 1/7), ×8, 19 cm⁻¹, 2.1 km/s, 12 ps, 3.1%; branch 3 at q = (1/13, 1/13, 0), ×4, 38 cm⁻¹, 3.8 km/s, 5.3 ps, 2.4%; branch 3 at q = (1/13, 1/13, 1/7), ×8, 45 cm⁻¹, 3.9 km/s, 2.6 ps, 2.0%; branch 2 at q = (1/13, 0, 0), ×4, 17 cm⁻¹, 2.5 km/s, 7.5 ps, 1.7%; branch 2 at q = (1/13, 1/13, 1/7), ×8, 28 cm⁻¹, 2.4 km/s, 5.3 ps, 1.5%. The modes nearest Γ also stand for the longer waves that the mesh misses, so their shares, and those of the lowest frequencies, depend on the mesh. The four-phonon rates are sampled at random, so the lifetime and share of a mode that is scattered mostly that way can be far off.", "It would be 85% higher without four-phonon scattering, the same with one isotope of each element, and the same by relaxation times, which treat every collision as resisting the flow. The rise without four-phonon scattering is more than those collisions' share suggests, partly since it rests on modes with little other scattering, which are sampled coarsely. Tunnelling between modes gives 29% of it, or 0.24 W/(m K), which is left out of the shares of the heat above. Our own correction for the longest sound waves, which phono3py's mesh samples poorly, gives 9% of the conductivity. In grains of 100 nm, whose walls scatter every phonon, it is 0.77 W/(m K), or 93% as much. That includes 0.24 W/(m K) of tunnelling, which was calculated again with the walls' scattering added to the modes' widths. Of the heat in those grains, tunnelling aside, half is carried below 52 cm⁻¹ and nine tenths below 292, and the lowest three branches carry 56%. With tunnelling, the conductivity within such a grain is 0.87 W/(m K) along a, 0.87 along b and 0.56 along c. Tunnelling isn't calculated again for the mean values without four-phonon scattering and with one isotope of each element, but is held at 0.24 W/(m K).", "By the fitted force constants, the lowest optical mode at Γ is 67 cm⁻¹, moving the atoms mostly perpendicular to c, with 70% of its kinetic energy on Cu and 26% on Eu; and the lowest mode of the waves that double the cell, at Z, is 41 cm⁻¹, moving the atoms mostly perpendicular to c, with 80% of its kinetic energy on Eu. A mode can be low because its atoms are heavy, so these shares needn't show which atom is held most loosely.", "At 600 K its phonons are strongly damped. Heat then also shifts their frequencies, which is left out, and can change the value by a third or more.", "A separate calculation of its harmonic spectrum, by frozen waves, found no imaginary mode at its own wavevectors.", "The remaining notes are on the crystal's structure and ground state.", "Going by its formulas, the lowest mixture of competing phases holds more trivalent Eu than the crystal does. r²SCAN binds that ion too weakly, and so puts the crystal too low against that mixture.", "The magnetic order is undecided, since the lowest states are too close to rank with confidence.", "The gap depends on the order: in r²SCAN and on the same k-points, another state, with opposed spins and no net moment, has a gap that is 0.15 eV wider."]}, "run_times": {"this_property": ["Drawing of randomly displaced supercells: 2 s on 4 vCPUs (AMD EPYC).", "r²SCAN single point, 94 runs (spin-polarised): from 24 s (24 atoms, 45 k-points) to 2.0 min (40 atoms, 4×4×4 k-mesh) on 16 vCPUs (AMD EPYC), summing to 81 min.", "PBEsol+U single point, 2 runs (8 atoms, spin-polarised): 10 s (64 k-points) and 18 s (294 k-points) on 4 vCPUs (AMD EPYC).", "PBEsol+U relaxation (8 atoms, 64 k-points, spin-polarised, 6 steps): 15 s on 4 vCPUs (AMD EPYC).", "PBEsol+U single point with band energies, 2 runs (8 atoms, 294 k-points, spin-polarised): 11 s (bands at 3 k-points) and 20 s (bands at 63 k-points) on 4 vCPUs (AMD EPYC).", "PBEsol+U DFPT permittivity and Born charges with their ground state (8 atoms, 192 k-points, further k-points of its own for the field's response, spin-polarised): 35 s on 16 vCPUs (AMD EPYC).", "phono3py and FourPhonon, phonon Boltzmann transport with three-phonon scattering and randomly sampled four-phonon processes, after a fit of force constants to given forces (8 atoms, 1,183 three-phonon q-points): 2.2 min on 16 vCPUs (AMD EPYC).", "Together these used 22 vCPU-hours."]}}